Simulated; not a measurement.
{"formula": "Ga3AsTe2Se", "space_group": "Cm", "property": "second-order optical susceptibility", "method": {"name": "r²SCAN perturbation theory to third order, for the electrons at low frequency with the ions held, on the structure from r²SCAN+rVV10", "program": "The DFT code, with our own scripts for the figures over directions", "known_error": "In our tests on CdTe, ZnGeP₂, GaAs and ZnO, whose gaps in r²SCAN are under 1.5 eV, the largest entries were 1.2, 1.2, 1.35 and 3.2 times those measured with infrared light (ZnO's by Zu et al., arXiv:2304.14532), and a smaller entry was far rougher."}, "notes": ["The response has local fields but no excitons, and keeps r²SCAN's own gap, which is about 1.0 eV on its k-mesh, though a mesh can miss the band edges.", "d is half of χ⁽²⁾, in Voigt's notation with x along a, y along b and z normal to both. Symmetry, and Kleinman's at low frequency, gives the entries that aren't listed, and all change sign in the inverted crystal.", "A powder's d is Kurtz and Perry's root mean square over orientations, which ignores phase matching. The largest d is a size, without its sign.", "The values leave out spin–orbit coupling.", "The remaining notes are on the crystal's structure and ground state.", "Without spin–orbit coupling, a narrow gap in r²SCAN+rVV10 of a compound of Sb, Te, Hg or Tl can be too wide as well as too narrow."], "structure": {"cell": {"a": 13.361, "b": 4.065, "c": 7.073, "beta": 99.12}, "sites": [["Ga", "2a", 0, 0, 0], ["Ga", "2a", 0.2358, 0, 0.7912], ["Ga", "2a", 0.4863, 0, 0.527], ["As", "2a", 0.4242, 0, 0.8335], ["Te", "2a", 0.6836, 0, 0.5537], ["Te", "2a", 0.9103, 0, 0.3132], ["Se", "2a", 0.1775, 0, 0.0867]], "relaxed_in": "r²SCAN+rVV10", "starting_structure": "a calculated one, made by putting other elements into a structure from the Materials Project or the Crystallography Open Database and relaxing it with the learned potential PET-OMat"}, "values": {"powder_d_pm_per_V": 82.5, "largest_d_with_pump_and_harmonic_polarised_alike_pm_per_V": 124, "light_polarised_for_that_d": "at θ = 32° from z and φ = 180° from x", "d_pm_per_V": {"d32": -89.3, "d13": -77.3, "d11": 54.5, "d12": -44.4, "d33": 39.8, "d31": 27.3}, "refractive_indices_for_light_polarised": {"at θ = 35° from z and φ = 0° from x": 3.026, "along b": 3.11, "at θ = 55° from z and φ = 180° from x": 3.117}, "miller_ratio_pm_per_V": 0.134}, "ground_state": {"method": "r²SCAN+rVV10", "program": "dft", "energy_above_hull_meV_per_atom": 17, "magnetic_order": "none"}, "notes_on_the_results": {"notes": ["Miller's ratio is the powder's d over the cube of the mean linear susceptibility. The run bounds its own numerical error at 0.17 pm/V in an entry of d."]}, "run_times": {"this_property": ["r²SCAN DFPT Raman tensors and χ⁽²⁾ with their ground state (7 atoms, 144 k-points, 1,183-point k-mesh for the density and further k-points of its own for the field's response): 16 min on 16 vCPUs (Intel Xeon)."]}}